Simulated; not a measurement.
{"material": "amorphous B₀.₇Hf₀.₃O₁.₆₅ on GaN", "family": "amorphous insulators on GaN and silicon carbide", "design": {"channel": "GaN", "host": "B", "guest": "Hf", "share": 0.3, "nitrogen": 0}, "what": "band alignment of amorphous B₀.₇Hf₀.₃O₁.₆₅ on GaN(0001)", "method": "The line-up is the mean of 10 stacks in r²SCAN, and the insulator's edges are the median of 6 vibrating cells in dielectric-dependent PBE0. All were quenched with the learned potential PET-MAD. The channel's edges are HSE06's, with spin–orbit coupling. The code is our DFT code, but for the channel's lattice and spin–orbit shift and the permittivity, which are VASP's. The interfaces are abrupt, with no interlayer. A stack has a gap if r²SCAN gives it over 0.3 eV at its one k-point. The others are averaged in, and the barriers are unsound if they are the majority. The optical permittivity is from r²SCAN in VASP.", "check_against_measurements": {"summary": "Barriers for holes were compared with 18 photoemission values from three groups, mostly of simple oxides on GaN. A change of insulator within one group's values was 0.63 eV off, against 1.03 eV for predicting no change, but among the metal oxides alone it was hardly better than predicting no change. Barriers for electrons failed the same check (1.6 eV off, no better than no change), and oxynitrides, the interface's own dipole and the other properties are unchecked.", "properties": {"barrier for holes": {"bar": "missed, with an error in a change of 0.63 eV, where 0.5 was allowed and predicting no change gives 1.03", "least_change_taken_as_resolved": "0.65 eV"}}, "failed": {"barrier for electrons": "an error in a change of 1.63 eV, against a bar of 0.50 and 1.60 for predicting no change"}}, "caveats": ["The hybrid's gaps of these glasses can miss those of real films by about 2 eV either way. Silica's is 9.9 eV against a measured 8.9 (Afanas'ev and Stesmans, 2000), and MgO's barriers on GaN are 2.3 eV for holes and 0.1 for electrons, against a measured 1.2 and 2.8 (Supardan and colleagues, 2019)."], "caution": "Some of these results are doubtful; see the notes after them.", "percent_of_stacks_with_a_gap": 100.0, "channel_gap_ev": 3.154, "values": {"electron_barrier_ev": 3.416, "hole_barrier_ev": 1.821, "insulator_gap_ev": 8.39, "density_g_cm3": 4.032, "optical_permittivity": 2.615}, "standard_errors_of_sampling": {"electron_barrier_ev": 0.221, "hole_barrier_ev": 0.201, "insulator_gap_ev": 0.065, "density_g_cm3": 0.075, "optical_permittivity": 0.041}, "definitions": "The barrier for holes is the channel's valence edge less the insulator's, and that for electrons is the insulator's conduction edge less the channel's. By our own rule, the glass's valence edge passes over one filled level for every 20 anions, which in oxides usually puts it 0.2 to 0.7 eV under the highest, and with nitrogen can put it further. Its conduction edge passes over up to as many empty levels that are spread over fewer than ten atoms.", "notes_on_the_results": {"known_limit": "Against 12 measured cases on GaN and SiC, ten of this method's conduction edges were within about 0.8 eV, as often high as low. MgO's was about 3 eV too low, and that of an oxide of Al and Ti 1.5 eV too high. So a change in the barrier for electrons between insulators was no better than predicting none. "}, "run_times": ["r²SCAN and HSE06 on the channel's crystal in our DFT code (4 atoms): 11 s on 16 vCPUs (Intel Xeon).", "melt, quench and vibrations of the glass with PET-MAD, 6 runs (114 atoms): 2,106 to 2,471 s each on 4 vCPUs (AMD EPYC).", "r²SCAN relaxation of the glass in our DFT code, 6 runs (114 atoms): 298 to 547 s each on 16 vCPUs (AMD EPYC).", "levels of the glass in our DFT code, once with HSE06 and twice with dielectric-dependent PBE0, 6 runs (114 atoms): 301 to 802 s each on 16 vCPUs (AMD EPYC, Intel Xeon).", "melt and quench of the insulator on the channel with PET-MAD, 10 runs (299 atoms): 786 to 2,031 s each on 16 vCPUs (AMD EPYC, Intel Xeon).", "r²SCAN relaxation of the stack in our DFT code, 10 runs (389 atoms): 421 to 1,405 s each on 16 vCPUs (AMD EPYC, Intel Xeon)."]}